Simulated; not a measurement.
{"formula": "ZnGa2O4", "space_group": "Fd-3m", "property": "relaxed structure and ground state", "method": {"name": "r²SCAN", "program": "ABINIT 10.8.3", "in_general": "The crystal is relaxed with density functional theory in ABINIT, a plane-wave PAW code, using r²SCAN, a meta-GGA functional, with spin. DFT starts from a learned potential's guess (PET-MAD or PET-OMat) where that lies near the starting structure, and from the starting structure too where the guess goes far. A few collinear magnetic orders are tried wherever a moment survives, and the relaxation keeps the starting symmetry unless such an order lowers it. All this is at 0 K, for perfectly ordered crystals, without zero-point energy, spin–orbit coupling, a Hubbard U or long-range dispersion forces. ABINIT's PAW files are the JTH set, which was made with PBE.", "caveats": ["With this program's PAW files, the formation energies of some oxides, nitrides and fluorides lay 0.04 to 0.07 eV per atom from another program's in tests."]}, "values": {"volume_Å3_per_atom": 10.35, "density_g_per_cm3": 6.16, "formation_energy_eV_per_atom": -1.994, "band_gap_eV": 3.19, "least_direct_gap_eV": 3.38, "magnetic_order": "none"}, "structure": {"origin_choice": 2, "cell": {"a": 8.337}, "sites": [["Zn", "8a", 0.125, 0.125, 0.125], ["Ga", "16d", 0.5, 0.5, 0.5], ["O", "32e", 0.2616, 0.2616, 0.2616]], "relaxed_in": "r²SCAN", "starting_structure": "a calculated one from the Materials Project", "before_relaxation": {"space_group": "Fd-3m", "origin_choice": 2, "cell": {"a": 8.342}, "sites": [["Zn", "8a", 0.125, 0.125, 0.125], ["Ga", "16d", 0.5, 0.5, 0.5], ["O", "32e", 0.2615, 0.2615, 0.2615]]}}, "notes_on_the_results": {"notes": ["Relaxed ZnGa₂O₄: space group Fd-3m, 14 atoms in the primitive cell, 10.35 Å³ per atom, 6.16 g/cm³", "Neighbours: Zn has 4 O at 1.97 Å [ZnO₄ tetrahedron]. Ga has 6 O at 1.99 Å [GaO₆ octahedron, angles 84 to 96°]. O has 1 Zn at 1.97 Å and 3 Ga at 1.99 Å. The shortest Ga–Ga distance is 2.95 Å, Zn–Ga 3.46 Å and Zn–Zn 3.61 Å.", "Formation energy: −1.994 eV per atom, from hcp Zn (space group P6_3/mmc), α-Ga (space group Cmce) and O₂ molecules.", "Magnetism: no moments survive from a start with parallel spins.", "Band gap (r²SCAN): 3.19 eV, indirect, from a point near k = (0.56, 0.56, 0) to Γ. The least direct gap is 3.38 eV, at Γ. Here k is in the reciprocal axes of the conventional cell."]}, "run_times": {"this_calculation": ["ABINIT, r²SCAN single point, 2 runs (14 atoms): 86 s (3×3×3 k-mesh, spin-polarised, light settings) and 93 s (5×5×5 k-mesh) on 16 vCPUs (AMD EPYC).", "The learned potential PET-OMat, finite-difference Hessian to precondition DFT's relaxation (14 atoms): 9 s on 4 vCPUs (AMD EPYC).", "ABINIT, r²SCAN relaxation (14 atoms, 3×3×3 k-mesh, 2 steps): 1.8 min on 16 vCPUs (AMD EPYC).", "ABINIT, r²SCAN single point with band energies (14 atoms, 4×4×4 k-mesh, bands at 42 k-points): 2.1 min on 16 vCPUs (AMD EPYC).", "Together these used 1.8 vCPU-hours."]}}